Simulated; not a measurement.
{"film": "amorphous InGaZnO₄ (cooled at 270 K/ps)", "defect": "two H in an oxygen vacancy", "method": "Plane-wave PAW DFT in VASP 6.6.1, with the potentials In_d, Ga_d_GW, Zn, O and H, at 450 eV, in a periodic amorphous cell of about 72 metal atoms, made self-consistent at the one k-point (¼, ¼, ¼). Each run begins with a rough one in PBEsol, which in a charged cell gives a BRMIX warning, as it starts from neutral atoms. Every run is a single point at a structure that r²SCAN relaxed in our DFT code, in a cell that a learned potential had quenched. A defect's structure is a minimum from a search about one site. It needn't be the lowest there, nor its charge the stable one. The cell has one defect for about 100 O, and a uniform background cancels any charge. Its O are matched to the perfect film's by the least movement, which also names any vacant site, and a distance from the defect is from the nearest of that site and its H. r²SCAN and LAK are meta-GGAs, and HSE06 is a screened hybrid. A shift is a core electron's binding energy, as XPS sees it, less its element's mean in the perfect cell. An initial-state shift has no hole, and is that of the depth of r²SCAN's 1s level, for the metals too. A shift with the hole comes from the cost in total energy of taking an electron from one atom's O 1s, In 3d, Ga 2p or Zn 2p shell and out of the cell, while the valence electrons relax, without spin, and the atoms and the other core electrons are held. That cost less the 1s level's depth is set against its mean over eight O, or two atoms of that metal, drawn at random from the perfect cell, and the difference is added to the initial-state shift. A defect's cell is aligned with the perfect one on the levels of the half of the atoms that lie furthest from the defect. The atoms described are any hydroxyl's O, the nearest metal to any H on metal and, where electrons are trapped, the nearby metal or pair of metals whose spheres gain most s electrons in r²SCAN. Beside an H, those must also match the metals that hold the electrons in our DFT code. If that leaves no O or no metal, the most changed one is added, which is that within 4 Å whose 1s level the defect moves most, up or down. In, Ga and Zn count as bonded to O within 2.65, 2.35 and 2.5 Å, and to H within 2.45, 2.2 and 2.25, and H to O within 1.3.", "film's_making": "The film is modelled by 8 cubic, periodic and stoichiometric cells of 168 atoms, with no surface and no hydrogen of their own. A learned potential cooled each from a melt, at 270 K/ps from 1,900 to 700 K, at no pressure. r²SCAN relaxed the cells to zero pressure, though a cube keeps a shear stress of about 1 GPa, and aged them: it put a vacancy (neutral, and +2) or a proton at each O, or a hydride beside each metal atom, relaxed, undid that and relaxed again, and kept any form that was over 0.04 eV lower with no O–O or metal–metal bond. A wider search can still find lower ones. A sputtered or ALD film isn't made so, and its structure may differ.", "known_errors": "An initial-state shift can have the wrong sign beside a defect: in our first 450 or so defects, r²SCAN's hole added 0.4 to 1.0 eV at a hydroxyl, and took 0.3 to 1.0 eV from a metal with trapped electrons, 0.2 ± 0.1 from a hydride's metal and 0.1 ± 0.2 from an O beside a vacancy. Beside a charged defect that was alone, with no free carriers, the shifts would be roughly 0.2 eV higher for each positive charge and lower for each negative one, which can be 100% of them, and that isn't added. The few drawn atoms leave the zero of the shifts with a hole unsure by about 0.04 eV, or 8% of a shift of 0.5 eV. In five defects' cells, a cutoff of 600 eV or four k-points moved r²SCAN's shifts by at most 0.01 eV, or 2% of their mean size. Between gases, such shifts were within about 5% of those of PySCF with all electrons, though each metal had only two or three gases. No larger cell was tried, and no second code has repeated a film.", "lab_check": "Against hydroxyls' measured O 1s shifts in eight crystalline hydroxides and oxyhydroxides, r²SCAN's were 14% (0.16 eV) off on average, mostly too small, which passes our bar of 25%. LAK's and HSE06's were 12% off. In amorphous InGaZnO₄, ZnGa₂O₄ and ZnAl₂O₄, seven separations of O 1s from a metal's line, less the same in that metal's own oxide, were 92% (0.23 eV) off in r²SCAN, which misses that bar, though the sources themselves scatter by 0.1 to 0.3 eV. The shifts of metal–metal bonds in GaSe and InSe had the right sign and were 33% too small, but are too few for a test. No shift at a vacancy or a hydride was checked.", "series": "XPS shifts: pairs of H in oxygen vacancies in amorphous InGaZnO₄ (cooled at 270 K/ps)", "cell": {"name": "cell 7, site 73", "atoms_with_no_defect": "In24 Ga24 Zn24 O96", "side_Å": 12.9, "film's_density_g/cm³": 5.75}, "charge": "+2", "hydrogen_is": "one H on metal and a hydroxyl", "metals_about_the_vacant_site_in_the_perfect_film": "In2Ga2", "atoms_within_4_Å_of_the_defect_or_described_below,_by_their_numbers_in_this_cell,_xyz_in_Å": "the vacant site: -0.33 0.00 -0.42; H 167: 0.00 0.00 0.00; H 168: -1.74 1.05 1.85; O 164: -1.48 0.27 2.39; Ga 34: 0.86 1.40 -0.52; O 87: -2.42 2.52 0.97; In 3: -1.13 -1.29 0.88; O 99: 0.84 0.38 -2.23; Ga 40: 0.28 -1.43 -2.23; Zn 60: -3.71 0.69 3.31; O 86: 0.56 2.07 1.29; In 10: 0.47 1.02 3.02; O 98: -0.89 -2.35 -1.12; O 149: -2.79 -0.48 -0.14; In 17: -2.39 1.48 -0.92; O 100: -0.50 2.57 -1.12; O 127: 0.55 -2.48 1.43; O 117: 2.83 -0.74 0.52; In 2: -0.64 3.77 0.94; Ga 36: -3.89 3.47 1.67; O 148: 2.66 1.90 -0.51; O 152: -4.25 2.66 3.29; O 108: -0.21 2.24 4.55; O 115: -4.88 -0.06 2.03; O 80: -2.49 0.63 -2.91; O 116: -2.96 0.66 5.01; Ga 39: 2.36 -2.25 1.55; Ga 46: -4.55 -0.76 0.42; O 125: 1.99 -2.18 -2.30; Ga 25: 3.46 1.01 0.93; Zn 51: 3.38 -1.00 -1.39; Ga 42: -1.69 1.81 5.57; Zn 68: -3.00 -2.71 -1.08; O 113: -0.48 -1.72 -3.90; O 142: -2.01 -2.92 1.96", "atoms": [{"line": "O 1s of atom 164", "is": "a hydroxyl's O", "neighbours_(and_how_many_O_each_metal_has)": "In at 2.18 Å (5 O), In at 2.20 Å (5 O), Zn at 2.45 Å (4 O); H at 0.990 Å", "from_the_defect_Å": 0.99, "in_the_perfect_film": "Zn at 1.99 Å (4 O), In at 2.03 Å (4 O), In at 2.09 Å (6 O)", "moved_from_there_Å": 0.33, "initial-state_shift_in_r²SCAN_eV": 0.98, "of_which_the_change_from_the_perfect_film_eV": 1.49, "shift_with_the_hole_eV": {"r²SCAN": 1.45, "LAK": 1.6, "HSE06": 1.5}}, {"line": "Ga 2p of atom 34", "is": "the nearest metal to an H on metal", "neighbours": "O at 1.86, 1.90, 1.95 and 1.99 Å; H at 1.72 Å; nearest metal Ga at 3.00 Å", "from_the_defect_Å": 1.72, "in_the_perfect_film": "O at 1.88, 1.90, 1.90, 1.99 and 2.00 Å; nearest metal Ga at 3.04 Å", "moved_from_there_Å": 0.09, "initial-state_shift_in_r²SCAN_eV": 0.59, "of_which_the_change_from_the_perfect_film_eV": 0.52, "shift_with_the_hole_eV": {"r²SCAN": 0.38, "LAK": 0.4, "HSE06": 0.37}}], "other_atoms_within_4_Å": {"columns": "the atom (and its neighbours), its distance from the defect in Å, its initial-state shift in r²SCAN, and the change in that from the perfect film, in eV", "rows": ["O 87 (In2Ga) 1.85 0.29 0.40", "In 3 (5 O and 1 H, was 6 O) 1.93 0.39 0.84", "O 99 (Ga3) 2.19 0.65 0.85", "Ga 40 (4 O, was 5 O) 2.39 0.65 0.35", "Zn 60 (4 O) 2.48 0.37 0.71", "O 86 (In2Ga) 2.50 -0.18 0.18", "In 10 (5 O, was 4 O) 2.50 0.55 0.49", "O 98 (InGaZn2) 2.51 0.55 0.77", "O 149 (In2GaZn) 2.53 0.54 0.47", "In 17 (5 O, was 6 O) 2.59 0.64 0.31", "O 100 (In2Ga2) 2.67 0.70 0.41", "O 127 (InGa2) 2.91 0.59 0.20", "O 117 (Ga2Zn) 2.97 0.62 0.05", "In 2 (6 O) 3.07 -0.03 0.16", "Ga 36 (4 O) 3.24 -0.28 0.13", "O 148 (InGa2) 3.30 0.21 0.09", "O 152 (Ga2Zn) 3.32 -0.17 0.14", "O 108 (In2Ga) 3.33 0.60 0.14", "O 115 (GaZn2) 3.33 0.08 0.33", "O 80 (In3Zn) 3.36 0.42 0.12", "O 116 (GaZn2) 3.42 -0.23 0.27", "Ga 39 (4 O) 3.61 0.67 0.04", "Ga 46 (4 O) 3.64 0.13 0.25", "O 125 (InGaZn2) 3.70 0.58 0.21", "Ga 25 (4 O) 3.73 0.28 0.12", "Zn 51 (4 O) 3.79 0.23 0.07", "Ga 42 (4 O) 3.80 0.07 0.12", "Zn 68 (5 O) 3.86 0.28 0.39", "O 113 (GaZn3) 3.89 0.49 0.12", "O 142 (InGa2) 3.98 0.23 0.27"]}, "initial-state_shifts_in_r²SCAN_of_the_cell's_94_O_other_than_a_hydroxyl's": {"mean_change_from_the_perfect_film_of_the_17_within_4_Å_eV": 0.3, "greatest_eV": {"here": 0.81, "at_the_same_sites_in_the_perfect_film": 0.7}, "number_over_+0.8_eV": {"here": 1, "at_the_same_sites_in_the_perfect_film": 0}}, "rough_addition_to_the_shifts_beside_the_defect_if_it_were_alone,_with_no_background_or_free_carriers,_as_a_point_charge_in_the_film's_calculated_static_permittivity_eV": 0.42, "mean_seconds_for_one_hole_on_16_vCPUs,_with_the_last_two_starting_from_r²SCAN's_orbitals": {"the start in PBEsol": 292, "r²SCAN": 502, "LAK": 586, "HSE06": 3186}, "run_times": ["r²SCAN ground state, with core levels and field gradients, in VASP, 2 runs (168 to 169 atoms): 680 to 886 s each on 16 vCPUs (AMD EPYC).", "single points with a core hole in r²SCAN, then LAK, then HSE06, in VASP, 2 runs (169 atoms): 4,084 to 5,051 s each on 16 vCPUs (AMD EPYC).", "LAK ground state, with core levels and field gradients, in VASP (169 atoms): 896 s on 16 vCPUs (AMD EPYC).", "HSE06 ground state, with core levels and field gradients, in VASP (169 atoms): 2,661 s on 16 vCPUs (Intel Xeon)."]}